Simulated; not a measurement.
{"formula": "NaMgF3", "space_group": "Pnma", "property": "relaxed structure and ground state", "method": {"name": "MS2", "program": "VASP 6.6.1", "in_general": "The crystal is relaxed with density functional theory in VASP, a plane-wave PAW code, using MS2, a meta-GGA functional, with spin. DFT starts from a learned potential's guess (PET-MAD or PET-OMat) where that lies near the starting structure, and from the starting structure too where the guess goes far. A few collinear magnetic orders are tried wherever a moment survives, and the relaxation keeps the starting symmetry unless such an order lowers it. All this is at 0 K, for perfectly ordered crystals, without zero-point energy, spin–orbit coupling, a Hubbard U or long-range dispersion forces. VASP gives the energies, forces and stresses, and our own optimiser moves the atoms and the cell, with the stress corrected for the finite cutoff. In our tests, runs on one structure settled in states up to 0.17 eV per atom apart, and volumes were up to 8% too small."}, "structure": {"cell": {"a": 5.479, "b": 7.622, "c": 5.323}, "sites": [["Na", "4c", 0.0509, 0.25, 0.4862], ["Mg", "4a", 0, 0, 0], ["F", "4c", 0.469, 0.25, 0.5948], ["F", "8d", 0.2048, 0.5497, 0.7021]], "relaxed_in": "MS2", "starting_structure": "a measured one from the Crystallography Open Database", "before_relaxation": {"space_group": "Pnma", "cell": {"a": 5.489, "b": 7.669, "c": 5.362}, "sites": [["Na", "4c", 0.044, 0.25, 0.4906], ["Mg", "4a", 0, 0, 0], ["F", "4c", 0.4727, 0.25, 0.5863], ["F", "8d", 0.2041, 0.547, 0.703]]}}, "values": {"volume_Å3_per_atom": 11.11, "density_g_per_cm3": 3.12, "formation_energy_eV_per_atom": -3.233, "band_gap_eV": 7.48, "least_direct_gap_eV": 7.48, "magnetic_order": "none"}, "measured": ["Measured at 300 K: a = 5.489 Å, b = 7.669 Å and c = 5.362 Å (Mitchell et al., Physics and Chemistry of Minerals, 2007; COD 9010943). The relaxed volume is 1.5% smaller. In the measured cell, the relaxed fractional coordinates put every atom within 0.05 Å of its measured place."], "notes_on_the_results": {"notes": ["Relaxed NaMgF₃: space group Pnma, 20 atoms in the primitive cell, 11.11 Å³ per atom, 3.12 g/cm³", "Neighbours: Na has 8 F at 2.27 to 2.69 Å [1 more F at 3.12 Å]. Mg has 6 F at 1.98 Å [MgF₆ octahedron]. F1 has 2 Mg at 1.98 Å (149° apart) and 2 Na at 2.27 and 2.36 Å. F2 has 2 Mg at 1.98 Å (150° apart) and 3 Na (1 at 2.30, 1 at 2.53 and 1 at 2.69 Å). The shortest Na–Mg distance is 3.11 Å, Na–Na 3.72 Å and Mg–Mg 3.81 Å.", "Formation energy: −3.233 eV per atom, from bcc Na (space group Im-3m), hcp Mg (space group P6_3/mmc) and F₂ molecules.", "Magnetism: no moments survive from a start with parallel spins.", "Band gap (MS2): 7.48 eV, direct, at Γ."]}, "run_times": {"this_calculation": ["The learned potential PET-MAD, first guess at the structure, which DFT may not use (20 atoms): 10 s on 4 vCPUs (AMD EPYC).", "VASP, MS2 single point, 2 runs (20 atoms): 4.2 min (24 k-points, spin-polarised, light settings) and 6.4 min (96 k-points) on 4 vCPUs (AMD EPYC).", "The learned potential PET-OMat, finite-difference Hessian to precondition DFT's relaxation (20 atoms): 12 s on 4 vCPUs (AMD EPYC).", "VASP, MS2 relaxation (20 atoms, 24 k-points, 3 steps): 3.2 min on 16 vCPUs (AMD EPYC).", "VASP, MS2 single point with band energies (20 atoms, 36 k-points, bands at 76 k-points): 6.2 min on 16 vCPUs (AMD EPYC).", "Together these used 3.2 vCPU-hours."]}}